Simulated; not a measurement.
{"formula": "YScAs2", "space_group": "P4/mmm", "property": "band gap", "method": {"name": "HSE06, without phonons or spin–orbit coupling", "program": "dft", "known_error": "In our tests HSE06 closed several narrow gaps, of up to 0.3 eV, and an optical one of 0.75 eV. A zero can also be false where the real crystal has a lower symmetry."}, "values": {"band_gap_eV": 0.0}, "structure": {"cell": {"a": 4.009, "c": 5.663}, "sites": [["Y", "1a", 0, 0, 0], ["Sc", "1d", 0.5, 0.5, 0.5], ["As", "1b", 0, 0, 0.5], ["As", "1c", 0.5, 0.5, 0]], "relaxed_in": "r²SCAN", "starting_structure": "a calculated one from the Alexandria database"}, "ground_state": {"method": "r²SCAN", "program": "dft", "energy_above_hull_meV_per_atom": 48, "band_gap_eV": 0.0, "magnetic_order": "none"}, "run_times": {"this_property": ["HSE06 single point with band energies (4 atoms, 245 k-points, bands at 3 k-points): 11 s on 16 vCPUs (AMD EPYC)."]}}